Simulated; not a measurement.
{"formula": "K2Co(HPO3)2·2H2O", "space_group": "C2/m", "property": "dielectric response", "method": {"name": "r²SCAN+U (U = 2.3 eV on Co) finite displacements for the vibrations and the Born charges, by forces and Berry phases, and HSE06 perturbation theory for the electronic permittivity, at 0 K, in its magnetic order and averaged over that order's domains", "program": "dft", "known_error": "In our tests of this method on magnetic insulators in which HSE06 gave a value, most of them with a U, the electronic permittivity was typically 5% from the measured one (12 crystals, whose mean errors reached 10%), and the static one typically 7% (15, many measured at room temperature, whose mean errors reached 21%), but no tested crystal was molecular or hydrogen-bonded."}, "notes": ["Perturbation theory here doesn't take r²SCAN with spin, so the electronic permittivity is HSE06's, on the same structure.", "Harmonic stretches of bonds to H lie several per cent above the real ones.", "Any group that turns in the real crystal, and would add to the static permittivity, is held here in one orientation.", "The indices and the reflectance, at normal incidence, hold well below the gap and above the vibrations, and the polarisability is by Clausius and Mossotti's relation. A single permittivity is a mean over directions, and the single index and the reflectance follow from the mean electronic permittivity. The principal indices are listed lowest first, and the birefringence is their spread.", "Tensors have x along a and y in the plane of a and b, and a Born tensor is that of the atom at its site's listed position, with a row for each direction of the field. An element's sites are numbered in the structure's order.", "The listed frequencies are harmonic, at Γ and transverse, with each degenerate set given once. Stability away from Γ wasn't calculated.", "The remaining notes are on the crystal's structure and ground state.", "In our tests on oxides, the gap in r²SCAN with a U missed measured ones by 0.5 eV on average, and was about as often too wide as too narrow.", "r²SCAN+U can choose the wrong magnetic order, or give one to a crystal that really has none."], "caution": "The crystal's structure or ground state is in some doubt; see the notes after the results.", "values": {"static_permittivity": 6.39, "electronic_permittivity": 2.39, "ionic_permittivity": 4.0, "refractive_index": 1.55, "principal_refractive_indices": [1.517, 1.537, 1.586], "birefringence": 0.069, "reflectance_below_the_gap": 0.046, "electronic_polarisability_Å3_per_formula_unit": 16.7, "static_permittivity_tensor": [[4.33, 0, -0.5], [0, 10.0, 0], [-0.5, 0, 4.85]], "electronic_permittivity_tensor": [[2.32, 0, 0.03], [0, 2.51, 0], [0.03, 0, 2.34]], "born_charges_e": [{"site": "K", "mean": 1.2, "tensor": [[1.39, 0, -0.06], [0, 1.07, 0], [-0.08, 0, 1.14]]}, {"site": "Co", "mean": 2.2, "tensor": [[1.77, 0, 0.26], [0, 2.68, 0], [0.45, 0, 2.15]]}, {"site": "H1", "mean": -0.35, "tensor": [[-0.4, 0, -0.19], [0, -0.27, 0], [-0.17, 0, -0.38]]}, {"site": "H2", "mean": 0.56, "tensor": [[0.42, 0.21, -0.03], [0.19, 0.9, 0.08], [-0.05, -0.01, 0.37]]}, {"site": "P", "mean": 2.71, "tensor": [[2.27, 0, -0.24], [0, 3.21, 0], [-0.45, 0, 2.65]]}, {"site": "O1", "mean": -1.06, "tensor": [[-0.89, 0, 0.17], [0, -1.32, 0], [0.25, 0, -0.98]]}, {"site": "O2", "mean": -1.56, "tensor": [[-1.76, 0, 0.38], [0, -1.53, 0], [0.44, 0, -1.38]]}, {"site": "O3", "mean": -1.58, "tensor": [[-1.17, -0.08, -0.07], [-0.09, -2.15, -0.65], [-0.05, -0.56, -1.42]]}], "infrared_active_frequencies_cm-1": [83, 120, 125, 155, 160, 177, 188, 198, 218, 281, 297, 305, 451, 484, 551, 584, 731, 872, 984, 1029, 1036, 1083, 1100, 1613, 2349, 3462, 3497], "permittivity_that_each_adds": [1.05, 0.17, 0.13, 0.04, 0.5, 0.27, 0.42, 0.35, 0.07, 0.08, 0.11, 0.08, 0.1, 0.04, 0.11, 0.11, 0.1, 0.02, 0.03, 0.01, 0.01, 0.11, 0.08, 0.01, 0.01, 0.0, 0.02], "other_optical_frequencies_cm-1": [64, 78, 91, 114, 126, 129, 159, 181, 215, 222, 238, 317, 437, 483, 580, 592, 791, 846, 992, 1028, 1032, 1066, 1114, 1611, 2354, 3468, 3496], "highest_polar_longitudinal_frequency_cm-1": 3534}, "structure": {"cell": {"a": 12.585, "b": 5.318, "c": 7.32, "beta": 115.88}, "sites": [["K", "4i", 0.3373, 0, 0.2134], ["Co", "2a", 0, 0, 0], ["H", "4i", 0.2301, 0, 0.6134], ["H", "8j", 0.0316, 0.1485, 0.3513], ["P", "4i", 0.3505, 0, 0.757], ["O", "4i", 0.0151, 0, 0.7157], ["O", "4i", 0.4223, 0, 0.6343], ["O", "8j", 0.1349, 0.2636, 0.1159]], "relaxed_in": "r²SCAN+U (U = 2.3 eV on Co)", "starting_structure": "a measured one from the Crystallography Open Database"}, "ground_state": {"method": "r²SCAN+U", "program": "dft", "energy_above_hull_meV_per_atom": 45, "magnetic_order": "antiferromagnetic"}, "notes_on_the_results": {"notes": ["Of the 4.00 that the ions add to the mean permittivity, 1.05 comes from the vibration at 83 cm⁻¹ (kinetic energy 51% K and 36% O), 0.50 from that at 160 cm⁻¹ (77% O and 14% H) and 0.42 from that at 188 cm⁻¹ (50% O, 28% Co and 11% P). The polar vibrations' mean frequency, weighted by what each adds and taken over inverse squares, is 132 cm⁻¹.", "The lowest optical vibration's kinetic energy is 69% O and 22% K, and the highest one's 92% H.", "The structure's symmetry forbids piezoelectricity.", "For comparison, the crystal was relaxed again and calculated wholly in PBEsol, with a U of 3.32 eV on Co. Its volume there is 0.2% smaller, and its space group is P-1. Its gap on the k-mesh is then 3.16 eV. That gives a mean electronic permittivity of 2.63 and a static one of 6.69, with the lowest vibration at 71 cm⁻¹. That relaxation, and any run in PBEsol with phonons or Berry phases, count in this record's times, but not in its values.", "The remaining notes are on the crystal's structure and ground state.", "The lowest calculated mixture of competing phases rests on the fitted energy of Co, with which that metal's compounds are usually off by 0.1 eV for each of its atoms, and seldom by over 0.3. Alloys and other metal-rich compounds of Co are left out in r²SCAN+U, and one of them might lower the mixture."]}, "run_times": {"this_property": ["r²SCAN+U finite-difference Γ-point phonons with their ground state (38 atoms, 30 k-points, spin-polarised): 32 min on 16 vCPUs (Intel Xeon).", "r²SCAN+U single point with Berry-phase polarisation, 58 runs (38 atoms, 36 k-points, spin-polarised): 16 to 59 s each on 16 vCPUs, summing to 36 min.", "HSE06 single point (38 atoms, 8 k-points, spin-polarised): 46 s on 16 vCPUs (Intel Xeon).", "HSE06 DFPT permittivity and Born charges with their ground state (38 atoms, 8 k-points, further k-points of its own for the field's response, spin-polarised): 3.6 min on 32 vCPUs (Intel Xeon).", "PBEsol+U single point, 3 runs (38 atoms, spin-polarised): from 12 s (30 k-points) to 33 s (96 k-points) on 16 vCPUs (AMD EPYC), summing to 57 s.", "PBEsol+U search for the lowest filling of the orbitals (38 atoms, 8 k-points, spin-polarised, light settings): 67 s on 4 vCPUs (AMD EPYC).", "PBEsol+U relaxation (38 atoms, 30 k-points, spin-polarised, 12 steps): 33 s on 16 vCPUs (AMD EPYC).", "PBEsol+U single point with band energies, 2 runs (38 atoms, 96 k-points, spin-polarised): 36 s (bands at 53 k-points) and 48 s (bands at 91 k-points) on 16 vCPUs (AMD EPYC).", "PBEsol+U DFPT Γ-point phonons, permittivity and Born charges with their ground state (38 atoms, 30 k-points, spin-polarised): 90 min on 16 vCPUs (Intel Xeon).", "Together these used 45 vCPU-hours."]}}